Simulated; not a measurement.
{"formula": "CrP2S6", "space_group": "R3", "property": "band gap", "method": {"name": "HSE06, without phonons or spin–orbit coupling", "program": "dft", "known_error": "In our tests HSE06 and r²SCAN disagreed on which magnets are half-metals, as on Co₂MnSi and Co₂FeSi, and we have no test of one spin's gap against measurement."}, "notes": ["HSE06 exaggerates a metal's splitting of the spins, and can make a half-metal of one that really has no such gap, or no moments.", "The calculation keeps the crystal's symmetry, so it could miss a gap that needs orbitals or charges to order, or atoms to pair.", "The remaining notes are on the crystal's structure and ground state.", "Without a U, r²SCAN+rVV10 can turn an insulating sulfide or selenide with moments into a metal, as r²SCAN did GaV₄S₈ in our tests, though most such metals had no gap in HSE06 either.", "r²SCAN+rVV10 can give a metal moments that are too large, or that the real one lacks, and can choose the wrong order."], "values": {"band_gap_eV": 0.0, "gap_of_one_spin_eV": 3.23}, "structure": {"cell": {"a": 5.848, "c": 18.893}, "sites": [["Cr", "3a", 0, 0, 0], ["P", "3a", 0, 0, 0.2754], ["P", "3a", 0, 0, 0.3909], ["S", "9b", 0.0146, 0.3576, 0.7499], ["S", "9b", 0.0154, 0.6569, 0.5834]], "relaxed_in": "r²SCAN+rVV10", "starting_structure": "a calculated one from the Alexandria database"}, "ground_state": {"method": "r²SCAN+rVV10", "program": "dft", "energy_above_hull_meV_per_atom": 79, "band_gap_eV": 0.0, "magnetic_order": "ferromagnetic"}, "notes_on_the_results": {"notes": ["It is a half-metal in HSE06: the minority spin has a gap of 3.23 eV, with the Fermi level about 0.4 eV above the gap's lower edge.", "In r²SCAN+rVV10 it is a half-metal too."]}, "run_times": {"this_property": ["HSE06 single point with band energies, 2 runs (9 atoms, 100 k-points, bands at 16 k-points, spin-polarised): 87 s to 1.7 min each on 16 vCPUs (AMD EPYC).", "PBEsol+U single point, 6 runs (9 atoms, 18 k-points, spin-polarised): 7 to 8 s each on 4 vCPUs (AMD EPYC), summing to 46 s.", "PBEsol+U search for the lowest filling of the orbitals (9 atoms, 18 k-points, spin-polarised, light settings): 7 s on 4 vCPUs (AMD EPYC).", "Together these used 54 vCPU-minutes."]}}